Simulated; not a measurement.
{"formula": "Bi2MnSbO8", "space_group": "Cmmm", "property": "band gap", "method": {"name": "HSE06, without phonons or spin–orbit coupling", "program": "dft", "known_error": "In our tests HSE06 left no gap in two magnets that are measured to have one of about 1 eV or more."}, "notes": ["The calculation keeps the crystal's symmetry, so it could miss a gap that needs orbitals or charges to order, or atoms to pair.", "The remaining notes are on the crystal's structure and ground state.", "r²SCAN+U can choose the wrong magnetic order, or give one to a crystal that really has none."], "caution": "The crystal's structure or ground state is in some doubt; see the notes after the results.", "values": {"band_gap_eV": 0.0, "sizes_of_the_largest_moments_within_atomic_spheres_μB": {"Mn": 3.52, "O": 0.11}}, "structure": {"cell": {"a": 6.778, "b": 6.911, "c": 6.72}, "sites": [["Bi", "4k", 0, 0, 0.2461], ["Mn", "2b", 0.5, 0, 0], ["Sb", "2c", 0.5, 0, 0.5], ["O", "4g", 0.2146, 0, 0], ["O", "4h", 0.2066, 0, 0.5], ["O", "8n", 0, 0.3182, 0.266]], "relaxed_in": "r²SCAN+U (U = 1.7 eV on Mn)", "starting_structure": "a calculated one from the Alexandria database"}, "ground_state": {"method": "r²SCAN+U", "program": "dft", "energy_above_hull_meV_per_atom": 156, "band_gap_eV": 0.0, "band_gap_with_spin_orbit_eV": 0.0, "magnetic_order": "antiferromagnetic", "kind_of_order_is_decided_in_this_method": false}, "notes_on_the_results": {"notes": ["The remaining notes are on the crystal's structure and ground state.", "The crystal comes out as a metal with its U, which suits insulators: a U favours moments, and an order of charges or orbitals that would open a gap can be missed."]}, "run_times": {"this_property": ["HSE06 single point with band energies (24 atoms, 54 k-points, bands at 8 k-points, spin-polarised): 12 min on 16 vCPUs (AMD EPYC).", "HSE06 single point with band energies (24 atoms, 54 k-points, bands at 8 k-points, spin-polarised): 7.3 min on 32 vCPUs (AMD EPYC).", "PBEsol+U single point, 2 runs (24 atoms, 3×3×3 k-mesh, spin-polarised): 12 to 14 s each on 4 vCPUs (AMD EPYC).", "PBEsol+U search for the lowest filling of the orbitals (24 atoms, 3×3×3 k-mesh, spin-polarised, light settings): 11 s on 4 vCPUs (AMD EPYC).", "Together these used 7.1 vCPU-hours."]}}